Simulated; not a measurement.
{"formula": "In3AsSe6", "space_group": "P-1", "property": "point defect", "of": {"defect": "In on As's site"}, "method": {"name": "r²SCAN+rVV10 supercell at one k-point, searched from several starting structures in PBEsol, corrected for its size, and set against HSE06's band edges", "program": "VASP 6.6.1, with our DFT code for the band edges and the permittivity, and pydefect 0.10.1 for the correction", "known_error": "This sort of defect wasn't checked systematically, but donors' levels deeper than 0.1 eV were 0.4 eV from measured ones on average, and anion vacancies' 0.6 eV; formation energies were 0.5 eV off for Schottky and Frenkel pairs, nearly all in halides, and a like calculation of neutral oxygen vacancies was 0.8 eV off."}, "notes": ["Charges from 0 to −2 were calculated, in a supercell of 60 atoms whose images lie 12.1 Å apart. There, at one mean-value k-point, away from Γ, VASP relaxed nine defect structures with PBEsol, and then, with r²SCAN+rVV10, the best at each charge that the defect held. A relaxation stops, often at its first step in the second functional, once it is predicted to gain under 4 meV more in the first or 8 meV in the second, and that gain is counted. One that runs out of steps may have up to 50 meV left. The size correction (after Kumagai and Oba) uses a static permittivity of 13.2 to 18.9 by axis."], "caution": "Some of these results are doubtful; see the notes after them.", "structure": {"cell": {"a": 4.043, "b": 11.41, "c": 12.851, "alpha": 108.5, "beta": 92.4, "gamma": 102.27}, "sites": [["In", "2i", 0.0411, 0.1721, 0.1185], ["In", "2i", 0.2369, 0.6769, 0.2775], ["In", "2i", 0.347, 0.6409, 0.6429], ["As", "2i", 0.1261, 0.0899, 0.7663], ["Se", "2i", 0.0459, 0.192, 0.3383], ["Se", "2i", 0.2651, 0.5461, 0.4054], ["Se", "2i", 0.2572, 0.9506, 0.0939], ["Se", "2i", 0.2898, 0.3358, 0.8579], ["Se", "2i", 0.2704, 0.9144, 0.3806], ["Se", "2i", 0.3694, 0.6657, 0.8599]], "relaxed_in": "r²SCAN+rVV10", "starting_structure": "a calculated one from the Alexandria database"}, "values": {"host_band_gap_eV": 1.41, "stable_charges": [0], "further_charges_may_be_stable": true, "transition_levels": [], "formation_energy_with_fermi_level_at_valence_band_top_eV": {"0": 0.19, "-1": 1.82, "-2": 3.34}, "formation_energy_with_fermi_level_in_mid_gap_eV": 0.19, "growth_for_these_energies": {"favours_the_defect": "most", "chemical_potentials_from_elements_at_0_K_eV": {"In": -1.34, "As": 0.0}, "in_equilibrium_with": ["the phases into which the crystal would decompose, in its place", "solid As₂Se₃ from the Materials Project", "solid In₂Se₃ (structure by analogy)"]}}, "ground_state": {"method": "r²SCAN+rVV10", "program": "our DFT code", "energy_above_hull_meV_per_atom": 35, "magnetic_order": "none"}, "notes_on_the_results": {"notes": ["Aligned by the mean electrostatic potential, HSE06's valence-band top lies 0.20 eV below r²SCAN+rVV10's, and its conduction-band bottom 0.18 eV above r²SCAN+rVV10's, whose gap is 1.04 eV with the supercell's settings. Unless it is said below, a deep level stays put while those edges move, so its depth changes by that edge's shift.", "The defect is neutral at every Fermi level, with no level in the gap. No negative state was found to be stable in the gap (though the crossing (0/−1) lies only 0.22 eV inside the conduction band).", "At a charge of 0, it has 6 Se at 2.61 to 3.06 Å, where As had 5 Se at 2.41 to 3.21 Å.", "These energies put the crystal 35 meV per atom above its competing phases of other formulas, so it is taken as level with them, which narrows the chemical potentials' range or fixes them.", "No run was made at a positive charge, since the search stops where PBEsol shows no level of the defect's own for more holes, so such a state isn't ruled out.", "At a charge of −1 and −2, where it isn't stable, the last carriers may be the band's own, which only so small a cell holds near the defect. Only the nearest neighbours are listed, so longer bonds may be left out.", "The remaining notes are on the crystal's structure and ground state.", "The crystal's relaxation moved far from the starting structure.", "The crystal's strongest bonds, judged by their lengths, formed layers before its relaxation, and now form a three-dimensional network.", "At its size, the gap in r²SCAN+rVV10 is typically 20 to 40% too narrow, by our tests, and can be under half the real one."]}, "run_times": {"this_property": ["Our DFT code, r²SCAN single point, 2 runs (20 atoms): 23 s (20 k-points) and 40 s (90 k-points) on 4 vCPUs.", "Our DFT code, r²SCAN single point with band energies, 3 runs (20 atoms, 20 k-points): from 16 s (bands at 30 k-points) to 25 s (bands at 75 k-points) on 16 vCPUs, summing to 66 s.", "Our DFT code, r²SCAN single point with band energies, 2 runs (20 atoms): 33 s (48 k-points, bands at 4 k-points) and 1.9 min (20 k-points, bands at 61 k-points) on 4 vCPUs.", "Our DFT code, HSE06 single point with band energies (20 atoms, 24 k-points, bands at 6 k-points): 3.7 min on 32 vCPUs (AMD EPYC).", "Our DFT code, r²SCAN DFPT Γ-point phonons, permittivity and Born charges with their ground state (20 atoms, 32 k-points, further k-points of its own for the field's response): 5.3 min on 16 vCPUs (Intel Xeon).", "pydefect, finite-size charge corrections, 8 runs: 2 to 3 s each on 4 vCPUs, summing to 17 s.", "Its runs, timed or not, include those on the perfect crystal, and any on an element, but not those behind its hull of competing phases."]}}